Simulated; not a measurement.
{"formula": "Ca4LuO(BO3)3", "space_group": "Cm", "property": "dielectric response", "method": {"name": "r²SCAN perturbation theory, at 0 K", "program": "dft", "known_error": "In our tests against measurements, in r²SCAN, electronic permittivities of main-group and closed-shell compounds were typically 4% too high (65 crystals), and static ones under 20 were 4% off (85, mostly measured at room temperature)."}, "notes": ["The indices and the reflectance, at normal incidence, hold well below the gap and above the vibrations, and the polarisability is by Clausius and Mossotti's relation. A single permittivity is a mean over directions, and the single index and the reflectance follow from the mean electronic permittivity. The principal indices are listed lowest first, and the birefringence is their spread.", "Tensors have x along a and y in the plane of a and b, and a Born tensor is that of the atom at its site's listed position, with a row for each direction of the field. An element's sites are numbered in the structure's order.", "The listed frequencies are harmonic, at Γ and transverse, with each degenerate set given once. Stability away from Γ wasn't calculated.", "The static permittivity is for a cell that keeps its shape, so it leaves out any part from a piezoelectric strain.", "The remaining notes are on the crystal's structure and ground state.", "The gap in r²SCAN is typically 20 to 30% too narrow, by our tests."], "structure": {"cell": {"a": 8.043, "b": 15.949, "c": 3.487, "beta": 101.05}, "sites": [["Ca", "4b", 0, 0.1116, 0], ["Ca", "4b", 0.1177, 0.3172, 0.3208], ["Lu", "2a", 0.3632, 0, 0.6772], ["B", "2a", 0.7293, 0, 0.3715], ["B", "4b", 0.306, 0.1935, 0.752], ["O", "2a", 0.1943, 0, 0.1], ["O", "2a", 0.5545, 0, 0.2754], ["O", "4b", 0.146, 0.1745, 0.5559], ["O", "4b", 0.3158, 0.4253, 0.4194], ["O", "4b", 0.3318, 0.2677, 0.9531], ["O", "4b", 0.4395, 0.1386, 0.7441]], "relaxed_in": "r²SCAN", "starting_structure": "a calculated one from the Open Quantum Materials Database"}, "values": {"static_permittivity": 10.3, "electronic_permittivity": 3.04, "ionic_permittivity": 7.22, "refractive_index": 1.74, "principal_refractive_indices": [1.72, 1.752, 1.758], "birefringence": 0.037, "reflectance_below_the_gap": 0.073, "electronic_polarisability_Å3_per_formula_unit": 21.2, "static_permittivity_tensor": [[9.04, 0, 1.02], [0, 11.3, 0], [1.02, 0, 10.5]], "electronic_permittivity_tensor": [[3.06, 0, 0.05], [0, 3.07, 0], [0.05, 0, 2.99]], "born_charges_e": [{"site": "Ca1", "mean": 2.43, "tensor": [[2.52, -0.11, 0.04], [-0.09, 2.35, -0.01], [0.05, -0.04, 2.42]]}, {"site": "Ca2", "mean": 2.38, "tensor": [[2.4, -0.12, 0.04], [-0.11, 2.43, -0.07], [0.03, -0.05, 2.32]]}, {"site": "Lu", "mean": 3.6, "tensor": [[3.13, 0, -0.28], [0, 3.5, 0], [-0.23, 0, 4.17]]}, {"site": "B1", "mean": 2.09, "tensor": [[2.86, 0, 0.58], [0, 2.83, 0], [0.52, 0, 0.57]]}, {"site": "B2", "mean": 1.96, "tensor": [[2.32, -0.39, 0.54], [-0.42, 2.23, 0.75], [0.56, 0.74, 1.33]]}, {"site": "O1", "mean": -2.25, "tensor": [[-2.26, 0, 0.09], [0, -1.84, 0], [0.07, 0, -2.66]]}, {"site": "O2", "mean": -2.02, "tensor": [[-2.83, 0, -0.23], [0, -1.44, 0], [-0.2, 0, -1.79]]}, {"site": "O3", "mean": -1.86, "tensor": [[-2.08, -0.22, -0.44], [-0.2, -1.72, -0.11], [-0.43, -0.12, -1.79]]}, {"site": "O4", "mean": -1.88, "tensor": [[-1.96, 0.4, -0.14], [0.4, -2.31, 0.11], [-0.14, 0.08, -1.36]]}, {"site": "O5", "mean": -1.86, "tensor": [[-1.65, -0.01, -0.12], [0, -2.28, -0.46], [-0.12, -0.49, -1.64]]}, {"site": "O6", "mean": -1.88, "tensor": [[-2.0, 0.33, 0.01], [0.28, -2.23, -0.19], [-0.03, -0.11, -1.4]]}], "infrared_active_frequencies_cm-1": [72, 89, 104, 111, 130, 137, 149, 149, 161, 176, 198, 214, 243, 244, 246, 247, 255, 270, 274, 281, 296, 296, 303, 306, 310, 315, 317, 327, 331, 344, 373, 376, 462, 589, 599, 603, 613, 628, 632, 737, 742, 744, 939, 942, 954, 1233, 1261, 1279, 1297, 1321, 1363], "permittivity_that_each_adds": [0.13, 0.45, 0.05, 0.26, 0.07, 0.38, 0.25, 0.14, 0.24, 0.41, 0.19, 0.28, 0.82, 0.05, 0.14, 0.25, 0.2, 0.05, 0.04, 0.12, 0.25, 0.11, 0.18, 0.0, 0.15, 0.25, 0.29, 0.55, 0.12, 0.08, 0.19, 0.01, 0.06, 0.01, 0.0, 0.01, 0.01, 0.0, 0.01, 0.02, 0.01, 0.04, 0.0, 0.0, 0.0, 0.1, 0.15, 0.09, 0.0, 0.0, 0.0], "other_optical_frequencies_cm-1": [], "highest_polar_longitudinal_frequency_cm-1": 1370}, "ground_state": {"method": "r²SCAN", "program": "dft", "energy_above_hull_meV_per_atom": 7, "magnetic_order": "none"}, "notes_on_the_results": {"notes": ["Of the 7.22 that the ions add to the mean permittivity, 0.82 comes from the vibration at 243 cm⁻¹ (kinetic energy 63% O and 29% Ca). The lowest vibration that adds 0.1 or more is at 72 cm⁻¹ (43% O, 36% Ca and 21% Lu), and adds 0.13. The polar vibrations' mean frequency, weighted by what each adds and taken over inverse squares, is 176 cm⁻¹.", "The lowest optical vibration's kinetic energy is 43% O, 36% Ca and 21% Lu, and the highest one's 70% B and 30% O."]}, "run_times": {"this_property": ["r²SCAN DFPT Γ-point phonons, permittivity and Born charges with their ground state (18 atoms, 48 k-points, further k-points of its own for the field's response): 45 s on 16 vCPUs (AMD EPYC)."]}}